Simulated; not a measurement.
{"formula": "Sc(HCO2)3", "space_group": "R-3c", "property": "electric field gradients and quadrupole couplings", "method": {"name": "r²SCAN+rVV10", "program": "dft", "known_error": "In our tests on 74 crystals, 83 quadrupole couplings of various elements lay typically 10% from the measured ones, and within 25% four times in five, though small ones can be far off."}, "notes": ["The gradients are for atoms at rest. Vzz is the tensor's principal value of largest size. A coupling is the size of eQVzz/h, for the isotope's tabulated quadrupole moment Q (Stone, IAEA, INDC(NDS)-0833, 2021).", "Our tests had no ²H. Where water or a CH₃, NH₃ or NH₄ group turns, a measured coupling is an average, and can be far smaller.", "The remaining notes are on the crystal's structure and ground state.", "The gap in r²SCAN+rVV10 is typically 20 to 30% too narrow, by our tests."], "structure": {"cell": {"a": 10.343, "c": 9.05}, "sites": [["Sc", "6b", 0, 0, 0], ["H", "18e", 0.3283, 0, 0.25], ["C", "18e", 0.2223, 0, 0.25], ["O", "36f", 0.0183, 0.1759, 0.372]], "relaxed_in": "r²SCAN+rVV10", "starting_structure": "a measured one from the Crystallography Open Database"}, "values": {"sites": {"Sc": {"Vzz_1e21_V_per_m2": -1.78, "asymmetry": 0.0, "Vzz_axis": "along c", "isotope": "45Sc", "quadrupole_coupling_size_MHz": 9.49, "highest_NQR_line_MHz": 2.03}, "H": {"Vzz_1e21_V_per_m2": 2.58, "asymmetry": 0.05, "isotope": "2H", "quadrupole_coupling_size_MHz": 0.178, "highest_NQR_line_MHz": 0.136}, "C": {"Vzz_1e21_V_per_m2": 4.54, "asymmetry": 0.66}, "O": {"Vzz_1e21_V_per_m2": -12.6, "asymmetry": 0.61, "isotope": "17O", "quadrupole_coupling_size_MHz": 7.79, "highest_NQR_line_MHz": 2.2}}}, "ground_state": {"method": "r²SCAN+rVV10", "program": "dft", "energy_above_hull_meV_per_atom": 123, "magnetic_order": "none"}, "notes_on_the_results": {"notes": ["The remaining notes are on the crystal's structure and ground state.", "Its volume ends 6% smaller than in the measured structure from which it began. The calculation leaves out thermal and zero-point expansion."]}, "run_times": {"this_property": ["r²SCAN+rVV10 single point with electric field gradients (26 atoms, 175 k-points): 6 s on 16 vCPUs (AMD EPYC)."]}}